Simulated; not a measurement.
{"formula": "C7H14AgF3O3S4Si", "space_group": "P2_1", "property": "electric field gradients and quadrupole couplings", "method": {"name": "r²SCAN+rVV10", "program": "dft", "known_error": "In our tests on 74 crystals, 83 quadrupole couplings of various elements lay typically 10% from the measured ones, and within 25% four times in five, though small ones can be far off."}, "notes": ["The gradients are for atoms at rest. Vzz is the tensor's principal value of largest size. A coupling is the size of eQVzz/h, for the isotope's tabulated quadrupole moment Q (Stone, IAEA, INDC(NDS)-0833, 2021). A site's number counts its element's sites in the structure's order.", "Our tests had no ²H. Where water or a CH₃, NH₃ or NH₄ group turns, a measured coupling is an average, and can be far smaller.", "The remaining notes are on the crystal's structure and ground state.", "r²SCAN+rVV10 puts Cu's and Ag's filled d levels too high, so such a compound's gap is typically 0.6 to 1.1 eV too narrow, and can close."], "caution": "Some of these results are doubtful; see the notes after them.", "values": {"sites": {"Ag": {"Vzz_1e21_V_per_m2": -12.8, "asymmetry": 0.49}, "H1": {"Vzz_1e21_V_per_m2": 2.87, "asymmetry": 0.03, "isotope": "2H", "quadrupole_coupling_size_MHz": 0.198, "highest_NQR_line_MHz": 0.15}, "H2": {"Vzz_1e21_V_per_m2": 2.71, "asymmetry": 0.04, "isotope": "2H", "quadrupole_coupling_size_MHz": 0.187, "highest_NQR_line_MHz": 0.142}, "H3": {"Vzz_1e21_V_per_m2": 2.87, "asymmetry": 0.02, "isotope": "2H", "quadrupole_coupling_size_MHz": 0.199, "highest_NQR_line_MHz": 0.15}, "H4": {"Vzz_1e21_V_per_m2": 2.69, "asymmetry": 0.02, "isotope": "2H", "quadrupole_coupling_size_MHz": 0.186, "highest_NQR_line_MHz": 0.141}, "H5": {"Vzz_1e21_V_per_m2": 2.85, "asymmetry": 0.02, "isotope": "2H", "quadrupole_coupling_size_MHz": 0.197, "highest_NQR_line_MHz": 0.149}, "H6": {"Vzz_1e21_V_per_m2": 2.86, "asymmetry": 0.03, "isotope": "2H", "quadrupole_coupling_size_MHz": 0.197, "highest_NQR_line_MHz": 0.15}, "H7": {"Vzz_1e21_V_per_m2": 2.59, "asymmetry": 0.04, "isotope": "2H", "quadrupole_coupling_size_MHz": 0.179, "highest_NQR_line_MHz": 0.136}, "H8": {"Vzz_1e21_V_per_m2": 2.68, "asymmetry": 0.02, "isotope": "2H", "quadrupole_coupling_size_MHz": 0.185, "highest_NQR_line_MHz": 0.14}, "H9": {"Vzz_1e21_V_per_m2": 2.87, "asymmetry": 0.02, "isotope": "2H", "quadrupole_coupling_size_MHz": 0.198, "highest_NQR_line_MHz": 0.15}, "H10": {"Vzz_1e21_V_per_m2": 2.64, "asymmetry": 0.04, "isotope": "2H", "quadrupole_coupling_size_MHz": 0.182, "highest_NQR_line_MHz": 0.139}, "H11": {"Vzz_1e21_V_per_m2": 2.87, "asymmetry": 0.03, "isotope": "2H", "quadrupole_coupling_size_MHz": 0.198, "highest_NQR_line_MHz": 0.15}, "H12": {"Vzz_1e21_V_per_m2": 2.82, "asymmetry": 0.02, "isotope": "2H", "quadrupole_coupling_size_MHz": 0.195, "highest_NQR_line_MHz": 0.147}, "H13": {"Vzz_1e21_V_per_m2": 2.84, "asymmetry": 0.02, "isotope": "2H", "quadrupole_coupling_size_MHz": 0.196, "highest_NQR_line_MHz": 0.148}, "H14": {"Vzz_1e21_V_per_m2": 2.85, "asymmetry": 0.02, "isotope": "2H", "quadrupole_coupling_size_MHz": 0.197, "highest_NQR_line_MHz": 0.148}, "Si": {"Vzz_1e21_V_per_m2": 3.72, "asymmetry": 0.13}, "C1": {"Vzz_1e21_V_per_m2": -1.01, "asymmetry": 0.16}, "C2": {"Vzz_1e21_V_per_m2": -3.41, "asymmetry": 0.77}, "C3": {"Vzz_1e21_V_per_m2": -2.89, "asymmetry": 0.97}, "C4": {"Vzz_1e21_V_per_m2": 2.74, "asymmetry": 0.95}, "C5": {"Vzz_1e21_V_per_m2": -3.93, "asymmetry": 0.04}, "C6": {"Vzz_1e21_V_per_m2": -1.01, "asymmetry": 0.19}, "C7": {"Vzz_1e21_V_per_m2": -0.96, "asymmetry": 0.21}, "O1": {"Vzz_1e21_V_per_m2": 11.4, "asymmetry": 0.36, "Vzz_axis": "towards a neighbouring S", "isotope": "17O", "quadrupole_coupling_size_MHz": 7.08, "highest_NQR_line_MHz": 2.07}, "O2": {"Vzz_1e21_V_per_m2": 12.1, "asymmetry": 0.32, "Vzz_axis": "towards a neighbouring S", "isotope": "17O", "quadrupole_coupling_size_MHz": 7.51, "highest_NQR_line_MHz": 2.21}, "O3": {"Vzz_1e21_V_per_m2": 11.9, "asymmetry": 0.37, "Vzz_axis": "towards a neighbouring S", "isotope": "17O", "quadrupole_coupling_size_MHz": 7.34, "highest_NQR_line_MHz": 2.15}, "S1": {"Vzz_1e21_V_per_m2": -20.1, "asymmetry": 0.57, "isotope": "33S", "quadrupole_coupling_size_MHz": 33.8, "highest_NQR_line_MHz": 17.8}, "S2": {"Vzz_1e21_V_per_m2": -25.0, "asymmetry": 0.6, "isotope": "33S", "quadrupole_coupling_size_MHz": 41.9, "highest_NQR_line_MHz": 22.2}, "S3": {"Vzz_1e21_V_per_m2": -21.6, "asymmetry": 0.61, "isotope": "33S", "quadrupole_coupling_size_MHz": 36.3, "highest_NQR_line_MHz": 19.2}, "S4": {"Vzz_1e21_V_per_m2": 2.52, "asymmetry": 0.59, "isotope": "33S", "quadrupole_coupling_size_MHz": 4.24, "highest_NQR_line_MHz": 2.24}, "F1": {"Vzz_1e21_V_per_m2": 27.1, "asymmetry": 0.01}, "F2": {"Vzz_1e21_V_per_m2": 27.1, "asymmetry": 0.02}, "F3": {"Vzz_1e21_V_per_m2": 27.3, "asymmetry": 0.0}}}, "structure": {"cell": {"a": 6.582, "b": 8.467, "c": 13.326, "beta": 92.42}, "sites": [["Ag", "2a", 0.2177, -0.0059, 0.0885], ["H", "2a", 0.0151, 0.8913, 0.5428], ["H", "2a", 0.0192, 0.6243, 0.2747], ["H", "2a", 0.0944, 0.2225, 0.515], ["H", "2a", 0.0987, 0.5012, 0.1087], ["H", "2a", 0.1615, 0.4125, 0.5603], ["H", "2a", 0.1587, 0.1135, 0.322], ["H", "2a", 0.2693, 0.5823, 0.0217], ["H", "2a", 0.2817, 0.1341, 0.8705], ["H", "2a", 0.345, 0.5846, 0.4426], ["H", "2a", 0.3499, 0.3143, 0.9318], ["H", "2a", 0.3412, 0.0898, 0.4218], ["H", "2a", 0.3964, 0.0269, 0.3004], ["H", "2a", 0.5154, 0.7067, 0.3786], ["H", "2a", 0.4509, 0.7541, 0.5024], ["Si", "2a", 0.1783, 0.8346, 0.3832], ["C", "2a", 0.0357, 0.3407, 0.5295], ["C", "2a", 0.073, 0.7442, 0.2597], ["C", "2a", 0.1546, 0.6099, 0.0758], ["C", "2a", 0.2249, 0.2476, 0.8957], ["C", "2a", 0.275, 0.8171, 0.7479], ["C", "2a", 0.2753, 0.0344, 0.3539], ["C", "2a", 0.3916, 0.7068, 0.4307], ["O", "2a", 0.3411, 0.3168, 0.1944], ["O", "2a", 0.4099, 0.8972, 0.9275], ["O", "2a", 0.4372, 0.6197, 0.8788], ["S", "2a", 0.0456, 0.2139, 0.994], ["S", "2a", 0.1332, 0.3649, 0.7904], ["S", "2a", 0.2785, 0.7263, 0.1739], ["S", "2a", 0.4679, 0.7848, 0.851], ["F", "2a", 0.0865, 0.8087, 0.781], ["F", "2a", 0.2987, 0.9613, 0.7075], ["F", "2a", 0.2919, 0.7104, 0.6749]], "relaxed_in": "r²SCAN+rVV10", "starting_structure": "a measured one from the Crystallography Open Database"}, "ground_state": {"method": "r²SCAN+rVV10", "program": "dft", "energy_above_hull_meV_per_atom": 321, "magnetic_order": "none"}, "notes_on_the_results": {"notes": ["By Löwdin's projections, O1's p orbital along the axis of Vzz holds 1.47 electrons, and the two across it 1.75 each on average; O2's p orbital along the axis of Vzz holds 1.47 electrons, and the two across it 1.77 each on average; O3's p orbital along the axis of Vzz holds 1.47 electrons, and the two across it 1.77 each on average. These counts move charge from anions to cations, so they compare only between sites with like neighbours, and to about 0.03 electron. In our tests such counts followed large changes of a gradient, but not always those of about 10%.", "Where the asymmetry is near 1, Vzz's sign and axis say little.", "The remaining notes are on the crystal's structure and ground state.", "Its volume ends 7% smaller than in the measured structure from which it began. The calculation leaves out thermal and zero-point expansion."]}, "run_times": {"this_property": ["r²SCAN+rVV10 single point with electric field gradients (66 atoms, 48 k-points): 34 s on 16 vCPUs (AMD EPYC).", "r²SCAN+rVV10 single point (66 atoms, 48 k-points): 54 s on 16 vCPUs (AMD EPYC).", "Together these used 23 vCPU-minutes."]}}